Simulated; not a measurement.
{"formula": "K2MgSiO4", "space_group": "Pca2_1", "property": "electric field gradients and quadrupole couplings", "method": {"name": "r²SCAN", "program": "dft", "known_error": "In our tests on 74 crystals, 83 quadrupole couplings of various elements lay typically 10% from the measured ones, and within 25% four times in five, though small ones can be far off."}, "notes": ["The gradients are for atoms at rest. Vzz is the tensor's principal value of largest size. A coupling is the size of eQVzz/h, for the isotope's tabulated quadrupole moment Q (Stone, IAEA, INDC(NDS)-0833, 2021). A site's number counts its element's sites in the structure's order.", "The remaining notes are on the crystal's structure and ground state.", "The gap in r²SCAN is typically 20 to 30% too narrow, by our tests."], "caution": "Some of these results are doubtful; see the notes after them.", "values": {"sites": {"K1": {"Vzz_1e21_V_per_m2": -1.44, "asymmetry": 0.45, "isotope": "39K", "quadrupole_coupling_size_MHz": 2.1, "highest_NQR_line_MHz": 1.08}, "K2": {"Vzz_1e21_V_per_m2": -1.98, "asymmetry": 0.44, "isotope": "39K", "quadrupole_coupling_size_MHz": 2.88, "highest_NQR_line_MHz": 1.49}, "K3": {"Vzz_1e21_V_per_m2": 1.3, "asymmetry": 0.94, "isotope": "39K", "quadrupole_coupling_size_MHz": 1.9, "highest_NQR_line_MHz": 1.08}, "K4": {"Vzz_1e21_V_per_m2": 1.66, "asymmetry": 0.63, "isotope": "39K", "quadrupole_coupling_size_MHz": 2.42, "highest_NQR_line_MHz": 1.29}, "Mg1": {"Vzz_1e21_V_per_m2": 0.36, "asymmetry": 0.19, "Vzz_axis": "at 58° to its shortest bond (to O)", "isotope": "25Mg", "quadrupole_coupling_size_MHz": 1.73, "highest_NQR_line_MHz": 0.514}, "Mg2": {"Vzz_1e21_V_per_m2": -0.45, "asymmetry": 0.63, "Vzz_axis": "at 23° to its shortest bond (to O)", "isotope": "25Mg", "quadrupole_coupling_size_MHz": 2.18, "highest_NQR_line_MHz": 0.612}, "Si1": {"Vzz_1e21_V_per_m2": 0.31, "asymmetry": 0.16}, "Si2": {"Vzz_1e21_V_per_m2": 0.34, "asymmetry": 0.82}, "O1": {"Vzz_1e21_V_per_m2": 4.48, "asymmetry": 0.29, "isotope": "17O", "quadrupole_coupling_size_MHz": 2.77, "highest_NQR_line_MHz": 0.819}, "O2": {"Vzz_1e21_V_per_m2": 4.41, "asymmetry": 0.21, "isotope": "17O", "quadrupole_coupling_size_MHz": 2.73, "highest_NQR_line_MHz": 0.812}, "O3": {"Vzz_1e21_V_per_m2": 4.65, "asymmetry": 0.17, "isotope": "17O", "quadrupole_coupling_size_MHz": 2.88, "highest_NQR_line_MHz": 0.859}, "O4": {"Vzz_1e21_V_per_m2": 4.68, "asymmetry": 0.05, "isotope": "17O", "quadrupole_coupling_size_MHz": 2.9, "highest_NQR_line_MHz": 0.868}, "O5": {"Vzz_1e21_V_per_m2": 4.38, "asymmetry": 0.2, "isotope": "17O", "quadrupole_coupling_size_MHz": 2.71, "highest_NQR_line_MHz": 0.808}, "O6": {"Vzz_1e21_V_per_m2": 4.33, "asymmetry": 0.13, "isotope": "17O", "quadrupole_coupling_size_MHz": 2.68, "highest_NQR_line_MHz": 0.8}, "O7": {"Vzz_1e21_V_per_m2": 4.49, "asymmetry": 0.3, "isotope": "17O", "quadrupole_coupling_size_MHz": 2.78, "highest_NQR_line_MHz": 0.82}, "O8": {"Vzz_1e21_V_per_m2": 4.56, "asymmetry": 0.19, "isotope": "17O", "quadrupole_coupling_size_MHz": 2.82, "highest_NQR_line_MHz": 0.841}}}, "structure": {"cell": {"a": 10.944, "b": 5.45, "c": 15.606}, "sites": [["K", "4a", 0.0118, 0.0064, 0], ["K", "4a", 0.0123, 0.5048, 0.3764], ["K", "4a", 0.2351, 0.5546, 0.7529], ["K", "4a", 0.2393, 0.0463, 0.622], ["Mg", "4a", 0.0093, 0.5088, 0.1272], ["Mg", "4a", 0.2396, 0.0349, 0.8749], ["Si", "4a", 0.0071, 0.0097, 0.2496], ["Si", "4a", 0.235, 0.5299, 0.503], ["O", "4a", 0.0126, 0.28, 0.7255], ["O", "4a", 0.0227, 0.8249, 0.6644], ["O", "4a", 0.0854, 0.9182, 0.8281], ["O", "4a", 0.1051, 0.4127, 0.5359], ["O", "4a", 0.148, 0.0638, 0.2799], ["O", "4a", 0.1737, 0.559, 0.0853], ["O", "4a", 0.2066, 0.3455, 0.9309], ["O", "4a", 0.2084, 0.7988, 0.4602]], "relaxed_in": "r²SCAN", "starting_structure": "a calculated one from the Materials Project"}, "ground_state": {"method": "r²SCAN", "program": "dft", "energy_above_hull_meV_per_atom": 0, "magnetic_order": "none"}, "notes_on_the_results": {"notes": ["Where the asymmetry is near 1, Vzz's sign and axis say little."]}, "run_times": {"this_property": ["r²SCAN single point with electric field gradients (64 atoms, 48 k-points): 50 s on 16 vCPUs (AMD EPYC)."]}}